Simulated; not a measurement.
{"formula": "NiRhPd2", "space_group": "P4/mmm", "property": "magnetic ground state among collinear orders", "method": {"name": "r²SCAN", "program": "dft", "known_error": "On metals of V to Ni other than oxides and halides in our tests, it told rightly whether a magnet has a net moment or is an antiferromagnet in 82 of 96, made strong magnets' net moments 14% too large on average, and gave moments to 13 of 22 that have no magnetic order. Its competing phases and elements may have used any of our builds. Put on one zero, their energies agreed within 0.13 meV per atom in nine of ten, but about one magnetic run in fifty ended in another state."}, "notes": ["The moments are spins alone, and a site's is that within a sphere whose radius is about 0.4 of its atom's shortest bond.", "Moments that are too large can reverse the polarisation's sign, as they do in iron.", "In our tests r²SCAN made most magnetic metals' net moments too large, a few by over half. A weak moment can be several times too large, and even a large one may not be real."], "caution": "Some of these results are doubtful; see the notes after them.", "structure": {"cell": {"a": 2.699, "c": 7.532}, "sites": [["Ni", "1a", 0, 0, 0], ["Rh", "1b", 0, 0, 0.5], ["Pd", "2h", 0.5, 0.5, 0.2363]], "relaxed_in": "r²SCAN", "starting_structure": "a calculated one from the Alexandria database"}, "values": {"magnetic_order": "ferromagnetic", "kind_of_order_is_decided_in_this_method": true, "net_moment_μB_per_formula_unit": 2.83, "magnetisation_T": 0.6, "site_moments_μB": {"Ni": 1.04, "Rh": 1.09, "Pd": 0.42}, "spin_polarisation_at_fermi_level_percent": -71, "list_of_orders": [{"order": "parallel spins", "energy_meV_per_magnetic_atom": 0}, {"order": "Ni opposed to Rh (spins opposed in none of the Ni–Ni pairs at 2.70 Å, none of the Rh–Rh pairs at 2.70 Å and all of the Ni–Rh pairs at 3.77 Å) (0.8 μB on Rh and no moment on Pd)", "energy_meV_per_magnetic_atom": 71}, {"order": "spins opposed in half of the Ni–Ni pairs at 2.70 Å, half of the Rh–Rh pairs at 2.70 Å and none of the Ni–Rh pairs at 3.77 Å (0.6 μB on Rh and no moment on Pd)", "energy_meV_per_magnetic_atom": 73}]}, "ground_state": {"method": "r²SCAN", "program": "dft", "energy_above_hull_meV_per_atom": 77}, "notes_on_the_results": {"notes": ["By their coarse meshes of k-points, the list's energies can be several meV off.", "The polarisation is averaged over about 0.1 eV, and is negative since it favours the minority spin.", "This is the lowest state found from 18 collinear starts. The list's distances and energies, per Ni or Rh atom, are from rougher runs with fewer k-points, on the structure relaxed from parallel spins. The list leaves out further states, from +93 up.", "The ground state leaves out spin–orbit coupling, which is strong on Rh, and can change or remove the moments, and with them the order and any gap."]}}